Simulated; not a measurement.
{"material": "monolayer SnSe₂ on PtTe₂", "family": "contacts to monolayer semiconductors", "design": {"channel": "SnSe2", "contact": "PtTe2", "face": null}, "system": "monolayer SnSe₂ on PtTe₂", "channel": "SnSe₂", "contact": "PtTe₂", "contact_structure": "1T", "contact_face": "(0001)", "method": "One unstrained sheet on a slab of the contact, relaxed in r²SCAN+rVV10 by our DFT code, with 0.1 eV of Gaussian smearing, from a structure that the learned potential PET-MAD had chosen and relaxed. The free sheet's HSE06 band edges, with spin–orbit shifts from r²SCAN in VASP, are placed by the electrostatic potential at the sheet's innermost atoms. The values are the cells' weighted mean.", "check_against_measurements": {"summary": "Against published spectra of 18 monolayers on clean conductors (such as those of Bruix et al.), hole barriers were 0.20 eV off (root mean square, and 0.64 at worst), and the change from one channel to another 0.13 eV off, while three monolayer transistors' electron barriers (Xing et al. and Liu et al.) were 0.16 to 0.63 eV under the calculated ones. The change from one contact to another is much less sure: in those spectra it was 0.23 eV off, no better than predicting no change (0.20), and in devices, mostly of thicker flakes that were calculated as one sheet, it was 0.34 eV off against 0.42, a gain that rests on one laboratory's series, with only 5 of 14 large calculated changes measured at half their size or more. One more measured contact gave no result, as its relaxation didn't settle. A later comparison, with one spectrum each of MoSSe, WSSe, PtTe₂, phosphorene, arsenene and PbI₂ (such as that of Sakano et al.), was worse: their hole barriers were 0.38 eV off (0.73 for phosphorene), and a change of channel 0.41 eV, against 0.73 for predicting none. Beyond those, only the dichalcogenides of Mo and W, PtSe₂, InSe and GaSe were compared. The other properties, the metallic compounds and most of the other contacts weren't.", "properties": {"electron barrier": {"bar": "missed, with an error of 0.23 eV in a change of contact in spectra, against 0.20 for predicting no change, though it met the bar in devices and, over all the spectra, for a change of channel", "least_change_taken_as_resolved": "0.45 eV"}, "hole barrier": {"bar": "missed, with an error of 0.23 eV in a change of contact in spectra, against 0.20 for predicting no change, though it met the bar in devices and, over all the spectra, for a change of channel", "least_change_taken_as_resolved": "0.45 eV"}}, "failed": {"a barrier's change between two contacts, against spectra": "an error in a change of 0.23 eV, against a bar of 0.40 and 0.20 for predicting no change, though it beat that against devices"}}, "limits": "This is an ideal, clean and static contact to an undoped sheet, unlike a metal that is evaporated straight onto one. The free sheet's edges are moved rigidly, which leaves out the contact's screening of the gap and the mixing of their states. Barriers read from transistors can be far lower. Only pure Fe, Co and Ni have spin, and no charge density wave is looked for, though a contact's free top layer can relax into one. The sheet can shift one thin slab's work function by up to about 0.3 eV.", "definitions": "The electron barrier is the sheet's conduction edge less the Fermi level, and the hole barrier the Fermi level less its valence edge. The spacing is between the two facing planes of atoms. The work of separation parts the two without letting either relax.", "free_sheet": {"structure": "1T", "lattice_A": [3.816, 3.816], "ionisation_energy_eV": 6.482, "electron_affinity_eV": 5.047}, "values": {"electron_barrier_eV": 0.173, "hole_barrier_eV": 1.262, "work_function_of_slab_underside_eV": 4.382, "vacuum_level_change_on_adding_sheet_eV": 0.842, "rigid_work_of_separation_J_per_m2": 0.285, "spacing_between_outer_planes_A": 3.407}, "cells": [{"contact_thickness": "2 layers", "contact_strains": [-0.0172, -0.0172], "area_A2": 163.96, "weight": 1, "values": {"electron_barrier_eV": 0.173, "hole_barrier_eV": 1.262, "work_function_of_slab_underside_eV": 4.382, "vacuum_level_change_on_adding_sheet_eV": 0.842, "rigid_work_of_separation_J_per_m2": 0.285, "spacing_between_outer_planes_A": 3.407}, "largest_force_eV_per_A": 0.024, "structure_from_learned_potential": {"cell_A": [[-3.816, 13.22, 0.0], [-9.54, -9.915, 0.0], [0.0, 0.0, 29.103]], "symbols": ["Sn", "Se", "Se", "Sn", "Se", "Se", "Sn", "Se", "Se", "Sn", "Se", "Se", "Sn", "Se", "Se", "Sn", "Se", "Se", "Sn", "Se", "Se", "Sn", "Se", "Se", "Sn", "Se", "Se", "Sn", "Se", "Se", "Sn", "Se", "Se", "Sn", "Se", "Se", "Sn", "Se", "Se", "Te", "Te", "Te", "Te", "Te", "Te", "Te", "Te", "Te", "Te", "Te", "Te", "Pt", "Pt", "Pt", "Pt", "Pt", "Pt", "Pt", "Pt", "Pt", "Pt", "Pt", "Pt", "Te", "Te", "Te", "Te", "Te", "Te", "Te", "Te", "Te", "Te", "Te", "Te", "Te", "Te", "Te", "Te", "Te", "Te", "Te", "Te", "Te", "Te", "Te", "Te", "Pt", "Pt", "Pt", "Pt", "Pt", "Pt", "Pt", "Pt", "Pt", "Pt", "Pt", "Pt", "Te", "Te", "Te", "Te", "Te", "Te", "Te", "Te", "Te", "Te", "Te", "Te"], "positions_A": [[-12.666, -0.857, 20.543], [-12.65, 1.357, 22.103], [-10.764, 0.22, 18.956], [-14.535, 2.479, 20.506], [-14.547, 4.692, 22.018], [-12.572, 3.541, 18.922], [-16.446, 5.766, 20.388], [-16.471, 7.944, 21.978], [-14.522, 6.856, 18.818], [-10.706, 2.432, 20.555], [-10.692, 4.682, 22.042], [-8.809, 3.489, 18.877], [-12.61, 5.762, 20.449], [-12.628, 7.958, 21.989], [-10.697, 6.833, 18.816], [-14.57, 9.05, 20.424], [-14.555, 11.211, 22.054], [-12.684, 10.139, 18.836], [-8.804, 5.741, 20.422], [-8.832, 7.962, 21.983], [-6.922, 6.881, 18.821], [-10.731, 9.05, 20.397], [-10.718, 11.228, 21.997], [-8.828, 10.178, 18.806], [-12.648, 12.327, 20.489], [-12.596, 14.538, 22.058], [-10.762, 13.414, 18.843], [-5.028, 5.748, 20.407], [-5.056, 7.943, 22.032], [-3.149, 6.894, 18.865], [-6.928, 9.077, 20.439], [-6.949, 11.277, 22.019], [-5.005, 10.222, 18.911], [-8.816, 12.363, 20.406], [-8.809, 14.56, 21.978], [-6.876, 13.485, 18.835], [-10.712, 15.637, 20.424], [-10.718, 17.865, 21.988], [-8.83, 16.76, 18.798], [-0.043, -0.025, 15.491], [-1.872, 6.604, 15.524], [-2.88, 2.74, 15.544], [-3.827, -1.113, 15.55], [-4.758, -4.964, 15.596], [-4.738, 9.333, 15.498], [-5.694, 5.508, 15.548], [-6.686, 1.704, 15.534], [-7.619, -2.165, 15.574], [-8.616, -6.065, 15.573], [-9.568, 4.43, 15.53], [-10.49, 0.584, 15.468], [-2.264, 0.542, 14.091], [-4.103, 7.139, 14.088], [-5.085, 3.32, 14.097], [-6.049, -0.525, 14.129], [-6.997, -4.402, 14.182], [-7.0, 9.901, 14.137], [-7.943, 6.073, 14.141], [-8.904, 2.247, 14.077], [-9.834, -1.645, 14.1], [-10.813, -5.525, 14.114], [-11.795, 4.966, 14.112], [-12.728, 1.096, 14.052], [-5.448, 11.551, 12.701], [-3.48, 4.94, 12.688], [-4.481, 1.115, 12.695], [-5.417, -2.751, 12.768], [-10.182, 6.63, 12.761], [-6.351, 7.71, 12.732], [-7.302, 3.901, 12.701], [-8.257, 0.03, 12.707], [-9.203, -3.87, 12.742], [-10.208, -7.722, 12.704], [-11.144, 2.784, 12.687], [-12.061, -1.12, 12.685], [0.0, 0.0, 9.831], [-1.908, 6.61, 9.831], [-2.862, 2.754, 9.831], [-3.816, -1.102, 9.831], [-4.77, -4.957, 9.831], [-4.77, 9.364, 9.831], [-5.724, 5.508, 9.831], [-6.678, 1.652, 9.831], [-7.632, -2.203, 9.831], [-8.586, -6.059, 9.831], [-9.54, 4.407, 9.831], [-10.494, 0.551, 9.831], [-2.226, 0.551, 8.425], [-4.134, 7.161, 8.425], [-5.088, 3.305, 8.425], [-6.042, -0.551, 8.425], [-6.996, -4.407, 8.425], [-6.996, 9.915, 8.425], [-7.95, 6.059, 8.425], [-8.904, 2.203, 8.425], [-9.858, -1.652, 8.425], [-10.812, -5.508, 8.425], [-11.767, 4.957, 8.425], [-12.721, 1.102, 8.425], [-5.406, 11.567, 7.0], [-3.498, 4.957, 7.0], [-4.452, 1.102, 7.0], [-5.406, -2.754, 7.0], [-10.176, 6.61, 7.0], [-6.36, 7.712, 7.0], [-7.314, 3.856, 7.0], [-8.268, 0.0, 7.0], [-9.222, -3.856, 7.0], [-10.176, -7.712, 7.0], [-11.13, 2.754, 7.0], [-12.085, -1.102, 7.0]]}, "structure_after_dft": {"cell_A": [[-3.816, 13.22, 0.0], [-9.54, -9.915, 0.0], [0.0, 0.0, 29.103]], "symbols": ["Sn", "Se", "Se", "Sn", "Se", "Se", "Sn", "Se", "Se", "Sn", "Se", "Se", "Sn", "Se", "Se", "Sn", "Se", "Se", "Sn", "Se", "Se", "Sn", "Se", "Se", "Sn", "Se", "Se", "Sn", "Se", "Se", "Sn", "Se", "Se", "Sn", "Se", "Se", "Sn", "Se", "Se", "Te", "Te", "Te", "Te", "Te", "Te", "Te", "Te", "Te", "Te", "Te", "Te", "Pt", "Pt", "Pt", "Pt", "Pt", "Pt", "Pt", "Pt", "Pt", "Pt", "Pt", "Pt", "Te", "Te", "Te", "Te", "Te", "Te", "Te", "Te", "Te", "Te", "Te", "Te", "Te", "Te", "Te", "Te", "Te", "Te", "Te", "Te", "Te", "Te", "Te", "Te", "Pt", "Pt", "Pt", "Pt", "Pt", "Pt", "Pt", "Pt", "Pt", "Pt", "Pt", "Pt", "Te", "Te", "Te", "Te", "Te", "Te", "Te", "Te", "Te", "Te", "Te", "Te"], "positions_A": [[-12.654, -0.858, 20.486], [-12.653, 1.353, 22.057], [-10.76, 0.234, 18.902], [-14.544, 2.461, 20.454], [-14.555, 4.685, 21.971], [-12.593, 3.533, 18.87], [-16.452, 5.758, 20.343], [-16.466, 7.945, 21.933], [-14.529, 6.858, 18.771], [-10.721, 2.441, 20.499], [-10.709, 4.686, 21.997], [-8.827, 3.5, 18.83], [-12.628, 5.758, 20.396], [-12.629, 7.96, 21.945], [-10.712, 6.835, 18.771], [-14.559, 9.054, 20.379], [-14.545, 11.221, 22.009], [-12.673, 10.155, 18.792], [-8.816, 5.747, 20.375], [-8.833, 7.96, 21.939], [-6.922, 6.869, 18.77], [-10.733, 9.053, 20.35], [-10.715, 11.233, 21.953], [-8.826, 10.168, 18.758], [-12.644, 12.345, 20.438], [-12.602, 14.55, 22.014], [-10.759, 13.429, 18.797], [-5.02, 5.749, 20.358], [-5.048, 7.936, 21.983], [-3.129, 6.893, 18.818], [-6.925, 9.064, 20.385], [-6.948, 11.264, 21.972], [-4.997, 10.201, 18.858], [-8.821, 12.36, 20.36], [-8.812, 14.561, 21.933], [-6.88, 13.468, 18.789], [-10.724, 15.651, 20.379], [-10.723, 17.87, 21.943], [-8.832, 16.76, 18.756], [-0.025, -0.012, 15.378], [-1.89, 6.604, 15.392], [-2.873, 2.748, 15.4], [-3.82, -1.103, 15.407], [-4.763, -4.966, 15.431], [-4.752, 9.342, 15.382], [-5.704, 5.5, 15.403], [-6.676, 1.682, 15.396], [-7.626, -2.18, 15.417], [-8.606, -6.064, 15.419], [-9.552, 4.416, 15.396], [-10.487, 0.568, 15.366], [-2.239, 0.547, 13.965], [-4.121, 7.151, 13.966], [-5.085, 3.31, 13.962], [-6.043, -0.541, 13.986], [-6.996, -4.406, 14.016], [-6.998, 9.907, 13.993], [-7.946, 6.064, 13.992], [-8.901, 2.22, 13.961], [-9.848, -1.65, 13.973], [-10.812, -5.515, 13.976], [-11.777, 4.96, 13.98], [-12.722, 1.099, 13.955], [-5.42, 11.559, 12.605], [-3.488, 4.951, 12.592], [-4.46, 1.105, 12.597], [-5.41, -2.755, 12.64], [-10.179, 6.616, 12.636], [-6.356, 7.709, 12.619], [-7.308, 3.873, 12.6], [-8.261, 0.01, 12.606], [-9.212, -3.862, 12.625], [-10.186, -7.715, 12.603], [-11.134, 2.764, 12.598], [-12.074, -1.109, 12.596], [0.0, 0.0, 9.969], [-1.908, 6.61, 9.969], [-2.862, 2.754, 9.969], [-3.816, -1.102, 9.969], [-4.77, -4.957, 9.969], [-4.77, 9.364, 9.969], [-5.724, 5.508, 9.969], [-6.678, 1.652, 9.969], [-7.632, -2.203, 9.969], [-8.586, -6.059, 9.969], [-9.54, 4.407, 9.969], [-10.494, 0.551, 9.969], [-2.226, 0.551, 8.598], [-4.134, 7.161, 8.598], [-5.088, 3.305, 8.598], [-6.042, -0.551, 8.598], [-6.996, -4.407, 8.598], [-6.996, 9.915, 8.598], [-7.95, 6.059, 8.598], [-8.904, 2.203, 8.598], [-9.858, -1.652, 8.598], [-10.812, -5.508, 8.598], [-11.767, 4.957, 8.598], [-12.721, 1.102, 8.598], [-5.406, 11.567, 7.177], [-3.498, 4.957, 7.177], [-4.452, 1.102, 7.177], [-5.406, -2.754, 7.177], [-10.176, 6.61, 7.177], [-6.36, 7.712, 7.177], [-7.314, 3.856, 7.177], [-8.268, 0.0, 7.177], [-9.222, -3.856, 7.177], [-10.176, -7.712, 7.177], [-11.13, 2.754, 7.177], [-12.085, -1.102, 7.177]]}}], "notes_on_the_results": {"notes": ["in the slab's own method the sheet's conduction edge lies at −0.02 eV from the Fermi level, so with 0.1 eV of smearing electrons enter that band and hold the Fermi level there; the electron barrier uses HSE06's edge with its spin–orbit shift, which lies at +0.19 eV from that one"]}, "run_times": ["starting structure from the learned potential PET-MAD (111 atoms): 102 s on 16 vCPUs (AMD EPYC).", "r²SCAN+rVV10 relaxation in our DFT code (111 atoms): 1,829 s on 60 vCPUs (AMD EPYC).", "r²SCAN+rVV10 single point in our DFT code (111 atoms): 291 s on 60 vCPUs (AMD EPYC).", "r²SCAN+rVV10 single points on the whole and its two parts in our DFT code (111 atoms): 330 s on 60 vCPUs (Intel Xeon)."]}